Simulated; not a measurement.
{"property": "binding of a point defect to a dislocation", "host": "GaP", "host_structure": "zinc-blende", "dislocation": "90° Shockley partial", "burgers_vector": "1/6⟨112⟩, 2.23 Å long", "line": "⟨110⟩", "glide_plane": "{111}", "core": "P core", "form": "glide set, with the double-period reconstruction", "defect": "Ti in place of Ga", "series": ["Substitutes for Ga, and its vacancy, at the 90° Shockley partial (P core; double period) in GaP, by defect", "Ti in place of Ga at the dislocations of GaP, by dislocation"], "definition": "The defect's energy in the perfect crystal less that at its best place found at the core, each over the same cell without it, so that a positive value means attraction. The defect is defined by the atoms added and removed, and may take any shape. The main value has the Fermi level at the middle of each method's own gap, and on each side the charge that HSE06 makes stable there, among those found. The cores' own bands keep their filling.", "cell": "A periodic cell of 576 atoms, 15.4 Å long along the line, has two straight dislocations of opposite sign, joined by a ribbon of intrinsic stacking fault. Each lies 19 Å from the nearest other, and the cell was strained to cancel its mean stress, except along the line. The two cores are chemically unlike, and can carry opposite charges, which shifts each one's electrostatic potential. One dislocation takes the defect.", "method": "Plane-wave PAW DFT in our DFT code, at 0 K, with no vibrations or spin–orbit coupling. Every run has a cutoff of 330 eV (the middle of its fade, and below the program's default for many elements) and Gaussian smearing of 0.01 eV. r²SCAN relaxed the structures, at its own lattice. The values in HSE06 and a dielectric-dependent r²SCAN hybrid (10.7% exact exchange, which is 1/ε∞ in r²SCAN) are single points on those. Each supercell's energy follows our DFT code's search for lower electronic states, magnetic ones included. The reference is a perfect supercell of 576 atoms with the same length along the line. Forces are under 0.02 eV/Å, at the k-point (¼, ¼, ¼). Charged cells have Kumagai and Oba's correction, with r²SCAN's static permittivity (a mean of 11.4), and the two cells are aligned by the potential at the atoms farthest from the cores. A charge counts only where our own test finds its carriers bound to the defect, and not spread through the cell or along a core. A carrier that only a hybrid's own relaxation would trap is missed.", "search": "At the core the learned potential PET-MAD made 65 relaxations, from unlike sites and from random leaps. At each charge of the main search another learned potential relaxed 45 starts. DFT relaxed 34 structures: the lowest of those and some sites picked for their strain or bonding, and at other charges its own lowest and some with a bond opened, and some for their likeness to the crystal's best, and some from forms that were found for like defects or in other cells. The perfect crystal was searched likewise, with 3 in DFT.", "known_errors": "This kind of calculation missed its small check against measurements. In Si, r²SCAN binds neutral O 44% and neutral B 90% more strongly than measured, and neutral Au 53% more weakly, though measurements average over sites. A weaker check of sites, mostly against images of nitride alloys, passed with 9 of 10: in eight cases in GaN, AlN and diamond (four from one experiment) r²SCAN puts the solute on the observed side of the core, as its size alone would, and in GaN it picks the dislocation that gathers more Al, but not the one that gathers more Mg. Binding energies in other hosts, and the charge levels, are unchecked. In 15 repeats, a cell with 1.8 times the atoms changed r²SCAN's binding by 0.025 eV (3%) on average, and by up to 0.08 eV (20%) for a charged dopant in GaAs. In 5, a longer line changed it by 0.016 eV (1%) on average. In 29 random cases, two searches from different seeds, one twice as wide and neither with exchanges of atoms, gave main values within 0.05 eV in 25. For a vacancy and an interstitial in SiC they differed by 0.6 and 0.7 eV (19 and 66%). In 6 cases the energy at some charge differed by over 0.1 eV, so the other charges and the levels are less sure. On 67 bindings in 14 semiconductors, r²SCAN in VASP differed by 0.024 eV (2%) on average, and at most by 0.18 eV (43%), for Cu in InP. That leaves out five in which VASP ended in another spin state, and those in which it gave no value. In 58 tests of r²SCAN, PBEsol and RPBE on small cells, these settings gave forces within 0.5% of those at 600 eV with the default cores.", "doubts": ["A charged defect's binding here includes the electrostatic potential of a charged line, which depends on the distance to the other core, and in a real crystal on its screening.", "Some of these results are doubtful; see the notes after them."], "charge": {"at_the_core": -2, "in_the_perfect_crystal": 0}, "binding_energy_eV": {"r²SCAN": 1.54, "HSE06": 1.3, "dielectric-dependent r²SCAN hybrid": 1.47}, "agreement": "All find attraction. They span 0.24 eV, or 17% of their mean size.", "by_charge": {"+1": {"r²SCAN at the core": "4 P at 2.36–2.37 Å, 0.0 μB, but not stable while the clean core is neutral, so the core itself may hold these carriers", "r²SCAN in the perfect crystal": "4 P at 2.39 Å, 0.0 μB"}, "0": {"r²SCAN at the core": "4 P at 2.44–2.49 Å, 1.0 μB", "r²SCAN in the perfect crystal": "4 P at 2.42 Å, 1.0 μB", "binding_eV": {"r²SCAN": 0.52, "HSE06": 0.51}}, "−1": {"r²SCAN at the core": "5 P at 2.26–2.74 Å, 0.0 μB", "r²SCAN in the perfect crystal": "4 P at 2.43–2.44 Å, 2.0 μB", "binding_eV": {"r²SCAN": 1.56, "HSE06": 1.27}}, "−2": {"r²SCAN at the core": "5 P at 2.49–2.84 Å, 1.0 μB", "r²SCAN in the perfect crystal": "not calculated"}, "−3": {"r²SCAN at the core": "5 P at 2.48–2.84 Å, 2.0 μB, but not stable while the clean core is neutral, so the core itself may hold these carriers", "r²SCAN in the perfect crystal": "not calculated"}}, "charge_levels": {"about": "Transitions between the charges that count, in eV above the perfect crystal's valence edge, so with no shallow, hydrogen-like ones. HSE06 has only the charges that r²SCAN makes stable, or nearly so, in or near its gap, at the core or in the crystal. The core's are given only within the window in which the clean core stays neutral, as judged by the clean array's bands and by opening a bond to trap two carriers. Here it's narrowed by a deeper trap, which separate runs found by relaxing a guest's charged form without the guest.", "r²SCAN": {"crystal's_gap": 1.85, "in_the_perfect_crystal": {"+1/0": 0.57, "0/−1": 1.27}, "window": [0.45, 0.92], "at_the_core": {"−1/−2": 0.6}, "binding_eV_with_the_Fermi_level_at_the_window's_ends": [0.62, 1.53]}, "HSE06": {"crystal's_gap": 2.23, "in_the_perfect_crystal": {"+1/0": 0.57, "0/−1": 1.56}, "window": [0.52, 1.25], "at_the_core": {"0/−2": 0.72}, "binding_eV_with_the_Fermi_level_at_the_window's_ends": [0.46, 1.57]}}, "by_place": {"about": "r²SCAN's binding at each unlike place that it relaxed, with the charge 0 there and in the perfect crystal. It leaves out 1 where the defect didn't hold that charge or the other dislocation changed, which may be lower.", "columns": ["x from the core's middle (Å)", "y", "the clean site's volume (% over the crystal's)", "nearest atoms", "binding (eV)"], "rows": [[-0.5, 0.7, 4.0, "4 P at 2.44–2.49 Å", 0.52], [3.8, 0.6, 6.4, "4 P at 2.39–2.49 Å", 0.47], [0.9, 0.8, 3.7, "4 P at 2.43–2.48 Å", 0.42], [-1.1, 3.7, 4.5, "4 P at 2.40–2.49 Å", 0.4], [2.3, 3.7, 5.7, "4 P at 2.43–2.51 Å", 0.32], [2.5, 3.8, 1.7, "4 P at 2.43–2.46 Å", 0.24], [-10.9, -8.8, 0.0, "4 P at 2.42–2.43 Å", 0.01, "between the dislocations"], [-2.1, -5.9, -3.9, "4 P at 2.38–2.40 Å", -0.12]]}, "structures_in_r²SCAN": {"about": "Of the main states. Atoms are given in Å from the guest, with z along the line, and at the core y normal to {111}. The crystal's nearest neighbours are 2.36 Å apart. A Löwdin charge depends on its basis, and suits only a comparison of the two places.", "clean_core": {"period_ang": 7.71, "in_7.71_ang_of_line": {"rings_of_3_4_5_or_7_atoms": {"5": 4, "7": 8}, "atoms_without_their_four_usual_neighbours": {"P bonded to 3 Ga and 1 P": 4}}, "shortest_and_longest_bonds_ang": {"Ga–P": [2.29, 2.49], "P–P": [2.25, 2.25]}, "least_and_greatest_bond_angle_deg": [93, 133]}, "at_the_core": {"ang_from_the_core's_middle": 3.1, "side": "level with its middle", "clean_site's_Voronoi_volume_percent_over_the_crystal's": -2.2, "clean_site's_neighbours": {"P": 4}, "electron's_potential_energy_at_the_clean_site_over_the_far_atoms'_eV": -0.3, "nearest_atoms": "5 P at 2.49–2.84 Å", "ang_off_its_site": 1.02, "host_atoms_that_moved_over_0.3_bonds": 4, "Lowdin_charge_e": 0.91, "moment_added_to_the_cell_muB": 1.0, "guest's_Hirshfeld_moment_muB": 0.87, "charge_correction_eV": 0.22, "atoms": ["Ti 0.00 0.00 0.00", "P 0.37 2.47 0.01", "P -0.38 -0.78 2.36", "P -0.46 -0.76 -2.38", "P -2.49 -0.67 0.06", "P 2.78 -0.57 0.00", "Ga 0.17 -3.04 -2.00", "Ga 0.21 -3.06 2.03", "Ga -0.81 3.24 -1.92", "Ga -0.77 3.27 1.94", "P 1.25 -3.73 0.01", "Ga 1.04 0.25 3.89", "Ga -3.65 0.17 -1.75", "Ga -3.60 0.19 1.91", "Ga -2.89 -3.01 0.07", "Ga 0.75 0.20 -4.11"]}, "in_the_perfect_crystal": {"nearest_atoms": "4 P at 2.42 Å", "ang_off_its_site": 0.0, "host_atoms_that_moved_over_0.3_bonds": 0, "Lowdin_charge_e": 0.92, "moment_added_to_the_cell_muB": 1.0, "guest's_Hirshfeld_moment_muB": 0.82, "relaxation_volume_from_the_cell's_pressure_ang3": 5.9, "atoms": ["Ti 0.00 0.00 0.00", "P -0.02 2.42 0.00", "P 1.16 -0.82 -1.97", "P 1.16 -0.82 1.97", "P -2.29 -0.79 0.00", "Ga 0.00 0.00 3.86", "Ga 0.00 0.00 -3.86", "Ga 2.23 3.15 0.00", "Ga -2.23 -3.16 0.00", "Ga -1.13 3.18 -1.94", "Ga -1.13 3.18 1.94", "Ga -3.37 0.00 -1.94", "Ga -3.37 0.00 1.94", "Ga 3.37 -0.01 -1.94", "Ga 3.37 -0.01 1.94", "Ga 1.13 -3.17 1.94", "Ga 1.13 -3.17 -1.94"]}}, "notes_on_the_results": {"doubts": ["In r²SCAN the clean cell would itself take up charge at that Fermi level, so the neutral line isn't the true reference there."]}, "run_times": ["r²SCAN relaxation of the host alone in the dipole's cell, with a search for lower electronic states, in our DFT code (576 atoms): 44 s on one H200.", "a search of a defect's sites and shapes, with the learned potential PET-MAD, 2 runs (576 atoms): 205 to 285 s each on 16 vCPUs (AMD EPYC 9755).", "r²SCAN relaxation of the defect in the dipole's cell, with a search for lower electronic states, in our DFT code, 34 runs (576 atoms): 64 to 379 s each on one H100.", "relaxations with a learned potential, and not DFT, 8 runs (576 atoms): 4 to 8 s each on one shared H100.", "r²SCAN relaxation of the host after the guest has left, in the dipole's cell, with a search for lower electronic states, in our DFT code, 5 runs (576 atoms): 63 to 215 s each on one H100.", "HSE06 single point of the defect in the dipole's cell, with a search for lower electronic states, in our DFT code, 5 runs (576 atoms): 116 to 541 s each on one H100.", "HSE06 single point of the host alone in the dipole's cell, with a search for lower electronic states, in our DFT code (576 atoms): 79 s on one H200.", "r²SCAN relaxation of carriers that the clean core traps, in the dipole's cell, with a search for lower electronic states, in our DFT code, 2 runs (576 atoms): 50 to 233 s each on one H100.", "HSE06 single point of carriers that the clean core traps, in the dipole's cell, with a search for lower electronic states, in our DFT code (576 atoms): 93 s on one H100.", "dielectric-dependent r²SCAN hybrid single point of the defect in the dipole's cell, with a search for lower electronic states, in our DFT code (576 atoms): 270 s on one H100.", "dielectric-dependent r²SCAN hybrid single point of the host alone in the dipole's cell, with a search for lower electronic states, in our DFT code (576 atoms): 105 s on one H200.", "r²SCAN relaxation of the host alone in the perfect supercell, with a search for lower electronic states, in our DFT code (576 atoms): 35 s on one H200.", "r²SCAN relaxation of the defect in the perfect supercell, with a search for lower electronic states, in our DFT code, 3 runs (576 atoms): 80 to 112 s each on one H100.", "HSE06 single point of the defect in the perfect supercell, with a search for lower electronic states, in our DFT code, 3 runs (576 atoms): 114 to 627 s each on one H100.", "HSE06 single point of the host alone in the perfect supercell, with a search for lower electronic states, in our DFT code (576 atoms): 79 s on one H200.", "dielectric-dependent r²SCAN hybrid single point of the defect in the perfect supercell, with a search for lower electronic states, in our DFT code (576 atoms): 285 s on one H100.", "dielectric-dependent r²SCAN hybrid single point of the host alone in the perfect supercell, with a search for lower electronic states, in our DFT code (576 atoms): 112 s on one H200."]}